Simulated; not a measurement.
{"formula": "HfPtGe", "space_group": "Pnma", "property": "orbital make-up of the electronic states", "method": {"name": "r²SCAN, with Löwdin's projections of the states", "program": "our DFT code", "known_error": "In our tests on 61 crystals, our DFT code and VASP agreed within 0.05 eV on a centre and 1 point on a share nine times in ten, but another choice of orbitals often changes a share by 10 to 60% of itself, and typically moves a centre by 0.1 eV, or by 0.3 for an early metal's d and 0.7 for a metal's p."}, "notes": ["Our DFT code projects the states on free atoms' orbitals, made orthogonal by Löwdin's method, and our own script averages over energy, so counts and shares are approximate.", "A shell's centre is the mean energy of the middle 80% of its filled states, over all its element's atoms, and its marks are the means around their 10% and 90% points. Its count includes its share of the bonds, so a formally empty shell has one too.", "Energies are from the Fermi level, and states are counted down to −12 eV, or −17 for Hf 5d, Ge 4s and Ge 4p. A shell may have gaps between its marks, so its centre is a mean and needn't be a level. Weight in a distant band can pull a mark far out, and the centre too.", "Densities of states are of both spins, and are converged to about 5%, except beside narrow peaks and in dips. Those at the Fermi level are averaged over about 0.1 eV, so beside a steep edge they take in its tail.", "The rest of the states lies in shells that aren't named, such as most elements' outer s, or in no orbital, as between the atoms. Most metals' empty p shells aren't projected on, so their neighbours' counts and shares take in part of that weight.", "These states are calculated without spin–orbit coupling, which would split Hf 5d and Pt 5d.", "The remaining notes are on the crystal's structure and ground state.", "A real form can lie above another if it is made at high pressure or temperature. DFT can also misrank two forms, as r²SCAN puts rutile above anatase, and hcp Co above bcc."], "values": {"filled_shells": {"Hf 5d": {"electrons_per_atom": 3.1, "centre_eV": -3.01, "lower_mark_eV": -7.9, "upper_mark_eV": -0.6}, "Pt 5d": {"electrons_per_atom": 8.9, "centre_eV": -4.34, "lower_mark_eV": -6.3, "upper_mark_eV": -2.1}, "Ge 4s": {"electrons_per_atom": 1.3, "centre_eV": -10.11, "lower_mark_eV": -11.5, "upper_mark_eV": -4.3}, "Ge 4p": {"electrons_per_atom": 3.1, "centre_eV": -4.31, "lower_mark_eV": -7.1, "upper_mark_eV": -1.2}}, "states_at_the_fermi_level_per_eV_per_atom": 0.05, "mean_states_per_eV_per_atom_in_ranges_from_the_fermi_level": {"−1.5 to 0 eV": 0.45, "−0.3 to 0 eV": 0.16, "0 to 0.3 eV": 0.063, "0 to 1.5 eV": 0.42}, "shares_at_the_fermi_level_percent": {"Hf 5d": 61, "Pt 5d": 21, "Ge 4p": 11, "Ge 4s": 1, "the rest": 6}, "states_at_the_fermi_level_per_eV_per_atom_of_its_element": {"Hf 5d": 0.092, "Pt 5d": 0.032, "Ge 4s": 0.001, "Ge 4p": 0.017}}, "structure": {"cell": {"a": 6.632, "b": 3.964, "c": 7.665}, "sites": [["Hf", "4c", 0.0288, 0.25, 0.183], ["Pt", "4c", 0.1438, 0.25, 0.5651], ["Ge", "4c", 0.2507, 0.25, 0.8789]], "relaxed_in": "r²SCAN", "starting_structure": "a calculated one from the Materials Project"}, "ground_state": {"method": "r²SCAN", "program": "our DFT code", "energy_above_hull_meV_per_atom": 108, "magnetic_order": "none"}, "notes_on_the_results": {"notes": ["Within 1.5 eV of the Fermi level the density of states, per eV and atom and averaged over about 0.1 eV, is highest (0.76) at −0.75 eV. It stays above half of that from −1.18 to −0.43 eV. Within 1.5 eV of the Fermi level it is lowest (0.039) at +0.05 eV.", "The remaining notes are on the crystal's structure and ground state.", "The crystal lies 108 meV per atom above another structure of this formula, one built by analogy with a form of TiPtGe, in space group F-43m."]}, "run_times": {"this_property": ["Our DFT code, r²SCAN single point with density of states (12 atoms, 270 k-points, 1,530-point k-mesh for the density of states): 45 s on 16 vCPUs (AMD EPYC)."]}}